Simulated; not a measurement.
{"formula": "SrAg2Sb2", "space_group": "I4/mmm", "property": "electric field gradients and quadrupole couplings", "method": {"name": "r²SCAN+rVV10", "program": "dft", "known_error": "In our tests on 74 crystals, 83 quadrupole couplings of various elements lay typically 10% from the measured ones, and within 25% four times in five, though small ones can be far off."}, "notes": ["The gradients are for atoms at rest. Vzz is the tensor's principal value of largest size. A coupling is the size of eQVzz/h, for the isotope's tabulated quadrupole moment Q (Stone, IAEA, INDC(NDS)-0833, 2021).", "Spin–orbit coupling is left out, which can move the gradients at and beside Sb. In our tests it moved some heavy elements' by next to nothing, and Bi's in Bi₂Se₃ by over half."], "caution": "Some of these results are doubtful; see the notes after them.", "values": {"sites": {"Sr": {"Vzz_1e21_V_per_m2": 1.03, "asymmetry": 0.0, "isotope": "87Sr", "quadrupole_coupling_size_MHz": 7.6, "highest_NQR_line_MHz": 1.27}, "Ag": {"Vzz_1e21_V_per_m2": -1.56, "asymmetry": 0.0}, "Sb": {"Vzz_1e21_V_per_m2": 27.5, "asymmetry": 0.0, "Vzz_axis": "along c (towards a neighbouring Sb)", "isotope": "121Sb", "quadrupole_coupling_size_MHz": 361, "highest_NQR_line_MHz": 108}}}, "structure": {"cell": {"a": 4.592, "c": 12.363}, "sites": [["Sr", "2a", 0, 0, 0], ["Ag", "4d", 0, 0.5, 0.25], ["Sb", "4e", 0, 0, 0.3816]], "relaxed_in": "r²SCAN+rVV10", "starting_structure": "a calculated one from the Open Quantum Materials Database"}, "ground_state": {"method": "r²SCAN+rVV10", "program": "dft", "energy_above_hull_meV_per_atom": 66, "magnetic_order": "none"}, "notes_on_the_results": {"notes": ["By Löwdin's projections, Sb's p orbital along the axis of Vzz holds 1.06 electrons, and the two across it 1.39 each on average. These counts move charge from anions to cations, so they compare only between sites with like neighbours, and to about 0.03 electron. In our tests such counts followed large changes of a gradient, but not always those of about 10%.", "At Sr and Ag, a coarser mesh of k-points may change the gradient by up to a quarter, or by 0.04 × 10²¹ V/m² where it is small.", "The remaining notes are on the crystal's structure and ground state.", "Another structure of this formula, one built by analogy with a form of SrCu₂Sb₂, in space group P4/nmm, lies 33 meV per atom below the crystal."]}, "run_times": {"this_property": ["r²SCAN+rVV10 single point with electric field gradients (5 atoms, 3,087 k-points): 12 s on 16 vCPUs (Intel Xeon).", "r²SCAN+rVV10 single point with electric field gradients (5 atoms, 1,600 k-points): 30 s on 4 vCPUs (Intel Xeon).", "r²SCAN+rVV10 single point (5 atoms, 800 k-points): 28 s on 4 vCPUs (Intel Xeon).", "Together these used 7.1 vCPU-minutes."]}}